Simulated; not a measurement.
{"material": "amorphous Si₅₈B₄₂ oxide", "nominal_atomic_percent": {"B": 15.05, "O": 64.16, "Si": 20.79}, "how_its_cells_were_made": "The learned potential PET-MAD-S 1.6 cooled 6 melts of about 101 atoms (starting temperature 4400 to 4500 K) at 120 K/ps, with its pressure corrected to DFT's, to 45% of their starting temperature, and then to 300 K in a few ps. VASP, in r²SCAN+rVV10 without spin, then relaxed each glass's atoms and volume at 0 K. Springs kept the hot anions from pairing. So fast a quench leaves more disorder than a real glass has, and the composition may really crystallise or unmix.", "cells": 6, "density": {"method": "The volume that VASP's r²SCAN+rVV10 gave after the learned potential's quench.", "known_error": "It was 4% from the measured density (root mean square) in 45 oxide glasses and dense films.", "caution": "Some of these results are doubtful; see the notes after them.", "g_per_cm3": 2.08, "notes_on_the_results": {"caution": ["In cell 6, 12% of the volume lies over 2.2 Å from any atom, where another cell of this glass has 4%. Such holes can put the density, the conductivity and the dielectric constants far under a dense film's."]}}, "thermal_conductivity": {"method": "Calculated by the harmonic theory of Allen and Feldman, in r²SCAN+rVV10 without spin, by our plane-wave PAW DFT code. That relaxed each cell's atoms again at its volume, to 0.003 eV/Å, and found its force constants by perturbation theory, at 500 eV and Γ. They were interpolated to 4×4×4 wavevectors, with the long-ranged forces of the Born charges. A mode's diffusivity sums its couplings to the others by the heat flux, and we gave that sum's delta function a Gaussian's standard deviation of 1.7 to 1.8 meV, which is four spacings of the lower half of the modes. The modes have Bose–Einstein statistics, and the structure is frozen at every temperature. Anharmonicity, the long free paths of sound waves, any electrons' heat and a film's interfaces are left out.", "known_error": "It usually reads low, and it failed its check on films. For about 55 bulk oxide glasses at room temperature, it gave a median 0.8 of the measured value, and 0.65 to 1.1 for eight in ten. About a quarter of those were measured as diffusivities, which we multiplied by our own heat capacities. For 19 oxide and nitride films the median was 0.8 too, but that range was 0.5 to 1.6, and it predicted the changes between one laboratory's films no better than assuming none. In–Zn and In–Ga–Zn oxides read 0.45 to 0.75, and no oxide of Hf or Zr could be checked. Other temperatures are nearly unchecked, and the cold values can be much lower still, as Si₃N₄'s was at 100 K.", "numerical_tests": "In tests on three to fourteen oxide cells each, other k-points, a higher cutoff or HSE06 moved the value at 300 K by under 2%. Twice the atoms moved Al₂O₃'s by 2%, and SiO₂'s by −1 ± 8%. VASP's force constants, with our own sum, agreed within 3% in two cells.", "cautions": ["Some of these results are doubtful; see the notes after them."], "at_300_k_w_per_m_k": 0.754, "its_standard_error_over_the_cells": 0.03, "by_cell_at_300_k_w_per_m_k": {"1": 0.831, "2": 0.72, "3": 0.84, "4": 0.809, "5": 0.671, "6": 0.651}, "thermal_diffusivity_at_300_k_mm2_per_s": 0.463, "by_temperature_w_per_m_k": {"100 K": 0.377, "150 K": 0.516, "200 K": 0.618, "250 K": 0.694, "300 K": 0.754, "400 K": 0.841, "500 K": 0.9, "600 K": 0.942}, "notes_on_the_results": {"cautions": ["In cell 5, some interpolated modes away from Γ are imaginary, and are left out."]}}, "minimum_thermal_conductivity": {"method": "Cahill and Pohl's formula, for comparison, with the speeds of sound from Voigt's averages of VASP's r²SCAN+rVV10 elastic constants. For those a learned potential proposed how the ions follow a strain.", "known_error": "For about 75 oxides and nitrides, the value at 300 K was a median 1.0 times the measured one, and 0.7 to 1.6 for eight in ten. Such cells' Young's moduli average about a fifth under the measured ones, so the speeds are probably a tenth low.", "longitudinal_and_transverse_speeds_km_per_s": [4.93, 2.92], "at_300_k_w_per_m_k": 0.92, "at_high_temperature_w_per_m_k": 1.0}, "thermodynamics": {"method": "Our harmonic sums over the same r²SCAN+rVV10 modes of our DFT code, at constant volume.", "known_error": "They weren't checked against measurements. They leave out anharmonicity, expansion, the glass transition and the configurational entropy.", "heat_capacity_j_per_g_k": {"100 K": 0.29, "150 K": 0.439, "200 K": 0.569, "250 K": 0.683, "300 K": 0.781, "400 K": 0.938, "500 K": 1.05, "600 K": 1.13}, "vibrational_entropy_at_300_k_j_per_k_and_mole_of_atoms": 13.8, "zero_point_energy_mev_per_atom": 115.0}, "vibrations": {"method": "Our sums over the same harmonic r²SCAN+rVV10 modes and Allen–Feldman diffusivities of our DFT code, with the cells pooled. A participation ratio is 1 where all atoms share a mode's energy equally.", "known_error": "They weren't checked against measurements. In four cells of various glasses, VASP's wavenumbers agreed within about 5 cm⁻¹ (root mean square). So small a cell describes the lowest band poorly, and overstates a localised mode's participation ratio.", "columns": ["per cent of the modes", "their mean diffusivity in mm²/s", "per cent of the conductivity at 300 K", "their mean participation ratio at Γ", "per cent of the infrared intensity at Γ, by the Born charges of every cell"], "by_wavenumber_per_cm": {"0 to 100": [7.5, 0.75, 21.6, 0.44, 0.0], "100 to 200": [10.5, 0.621, 24.4, 0.43, 0.1], "200 to 300": [9.8, 0.541, 18.3, 0.43, 0.4], "300 to 400": [10.7, 0.435, 14.3, 0.44, 2.1], "400 to 500": [9.8, 0.327, 8.7, 0.4, 5.7], "500 to 600": [5.9, 0.231, 3.1, 0.34, 3.1], "600 to 700": [7.6, 0.255, 3.5, 0.25, 3.5], "700 to 800": [5.7, 0.331, 2.8, 0.3, 2.5], "800 to 900": [4.7, 0.183, 1.0, 0.24, 4.0], "900 to 1000": [5.3, 0.105, 0.5, 0.17, 7.6], "1000 to 1100": [5.4, 0.147, 0.5, 0.14, 19.1], "1100 to 1200": [5.9, 0.191, 0.5, 0.15, 14.1], "1200 to 1300": [2.1, 0.079, 0.1, 0.08, 6.0], "1300 to 1400": [5.3, 0.285, 0.4, 0.13, 23.6], "1400 to 1500": [3.5, 0.356, 0.2, 0.14, 7.7], "1500 to 1600": [0.3, 0.165, 0.0, 0.04, 0.6], "1600 to 1700": [0.1, 0.001, 0.0, 0.03, 0.0]}}, "dielectric_response": {"method": "Perturbation theory in r²SCAN+rVV10 by our DFT code, on a shifted 2×2×2 mesh, with the ions' part from the harmonic modes at Γ. One soft mode can dominate that part in a cell, so these are medians over every cell.", "known_error": "These weren't themselves checked against measurements. In 356 oxide cells both constants were a median 2% above those of a method in VASP, whose static constant erred by about 25% against measured oxides. That one was 1.6 to 1.8 times too high for five of nine films with much La or Zr, and only 0.4 to 0.6 of the four highest measured constants, those of Nb₂O₅, SrTa₂O₆, LaLuO₃ and a bismuth borate.", "electronic_dielectric_constant": 2.17, "static_dielectric_constant": 3.67, "mean_born_charges_e": {"B": 2.23, "O": -1.57, "Si": 3.24}}, "run_times": ["r²SCAN+rVV10 relaxation, perturbation theory with a field and Allen–Feldman sums in our DFT code, 6 runs (98 to 103 atoms): 328 to 758 s each on 16 vCPUs (AMD EPYC)."]}